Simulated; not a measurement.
{"property": "capture of carriers at a defect's level", "host": "monoclinic HfO₂", "formula": "HfO2", "space_group": "P2_1/c", "defect": "C on a site of O next to Si on a site of Hf", "symbol": "C_O–Si_Hf", "level": "(+2/+1)", "lies_on": "site 1 of O's 2 kinds (4 Hf at a mean 2.20 Å in the crystal)", "method": "Every value is calculated by DFT, and not measured, in our plane-wave PAW DFT code. Each is under its method's name: the screened hybrid HSE06; DD-r²SCAN, which is r²SCAN with a share of 1/ε∞ = 0.22 of unscreened exact exchange; the middle-range hybrid HISS; or plain r²SCAN, whose gap is too narrow. The cell has 144 sites, on r²SCAN's lattice, with one mean-value k-point and smooth cutoffs centred on 510 eV (HSE06 and HISS) and 540 eV (DD-r²SCAN and r²SCAN). Each charge's start came from a search of many sites, shapes and spins in r²SCAN and HSE06, on an earlier build. HSE06 relaxed those starts. To find two states that a downhill path joins, one charge's structure is then given the other charge and relaxed. Each method relaxed both states at those spins, and followed each along the line through the minima, with closed shells kept unpolarised. Lower electronic states were searched for at both minima's structures, and not at the other points. The points take a looser SCF tolerance than the default, which moved a test's energy by under 0.2 meV. Where the carrier leaves its orbital on the defect, the difference of the two curves is extended as a straight line. Levels have Kumagai and Oba's correction (Phys. Rev. B 89, 195205), and count from that method's own band edges. The ions beyond the cell are added, as a second vibration that a point charge displaces, to the relaxation energies, Huang–Rhys factors, light, barriers and cross-sections. Cross-sections follow Alkauskas, Yan and Van de Walle (Phys. Rev. B 90, 075202), on each method's anharmonic curves. All take HSE06's electron–phonon coupling with the bands within 26 meV of the edge, uncorrected for the cell's charge, and a point charge's Sommerfeld factor at HSE06's harmonic mean mass. That analysis is by our own code. There is no spin–orbit coupling, dispersion term, vibrational entropy or narrowing of the gap by vibrations.", "lab_check": {"result": "This kind missed most of the marks that were set before it was compared with measurements. Only its levels passed. The figures are HSE06's, mostly for Si, Ge and GaN, and no gate oxide or silicon nitride was checked.", "levels": "Passed in HSE06 and DD-r²SCAN, and missed in the other two. 55 of 57 were found, and missed by 0.13 eV on average (10% of the gap), and by up to 0.67. DD-r²SCAN's missed by 0.13, HISS's by 0.18 and r²SCAN's by 0.28. Differences within a host missed by 0.14 eV, which is 90% of their mean size, though those over 0.2 eV had the right sign in 93% of pairs. The only three in oxides (Ga₂O₃ and ZnO) were all about 0.4 eV too shallow (34 to 71% of their depth). HSE06's gaps of GaN and AlN are 8% too narrow, and the other hybrids' 5 to 16% too wide. Oxides' gaps may be further off.", "relaxation_energies": "Missed. 20 were too large by 0.17 eV on average (53% of the measured mean), as an offset and not a factor, and the other hybrids' were larger still. In GaN about 0.07 eV of that comes from how the measured ones are defined. Changes within a host were good to 28%, and those over 0.1 eV had the right sign in 96% of pairs. Ten phonon energies were 37% too low, largely as they leave out the ions beyond the cell.", "light": "Missed. All 16 energies were too low, by 0.45 eV on average (17%; DD-r²SCAN's missed by 12% and HISS's by 11%) and by up to 1.3 in ZnO, though changes over 0.2 eV within a host all had the right sign. Ten widths in GaN were within 11% on average, but their order was unreliable.", "cross_sections": "Missed badly. 30 of 44 got a value. The 16 that release under three times their relaxation energy were off by a median factor of 10, and by up to 10⁵. The other 14 were off by a median factor of about 6,000, and by up to 10¹⁰ or more, nearly all too low, as were all 7 at attractive centres.", "barriers": "Missed. The cross-sections' own had a value for only 11, which missed by 0.02 eV on average, or as much as their size. Of the 16 classical barriers on the curves, 8 were under 0.1 eV, and the rest were 0.12 to 2.3 eV. So a high barrier or a small cross-section here doesn't show that the real capture is slow."}, "known_error": "A random sample, of 69 levels of 25 defects, was repeated in HSE06 in a cell about twice as large, at one k-point. In gaps over 2 eV the levels moved by 0.3% of the gap on average, the relaxation energies by 1.5% of their mean and the barriers by 5% of theirs. In narrower gaps those were 1.3%, 7% and 27%, the last mostly in a few cases. Cross-sections typically moved under twofold, but at worst by over 10⁵ (in Ge). By the later, fuller set of those repeats, about one in nine distances between the minima, and one in seven Huang–Rhys factors, moved by 10% or more. Searching 26 crossings in all coordinates changed their barriers by about 20% of their mean, and lowered 5 by over 0.1 eV. In a small cell, VASP's HSE06 repeated 172 sums of the two relaxation energies to 0.3% of their mean in the wider gaps, and to 0.5% in the narrower. In one more it ended in another electronic state, and was 55% higher. A barrier that rests on an extended curve is rough. Searching 61 defects again, with three times the random moves, found a lower state at 7 of their 183 stable charges (4%).", "definitions": "Q is the mass-weighted distance along the straight line from the higher charge's minimum (x = 0) to the lower's (x = 1). A charge's relaxation energy is its energy at the other's structure above its own minimum. Its phonon energy is from the cell's curvature along Q about that minimum, and its Huang–Rhys factor counts the phonons in its relaxation. A barrier on the curves is the least classical energy at which the two states meet, with the carrier at its band's edge. Tunnelling or a crossing off the line can make a real activation energy far lower, and a repulsive centre's field adds to it. Marcus's is (released − λ)²/4λ, for the mean relaxation energy λ, where the two are within twofold. A capture is inverted if it releases more than the final charge's relaxation energy. Light's energies are vertical ones, between the level and that band's edge. They're given where they lie in the gap and both charges keep the carrier on the defect, and don't show that it glows. A width is at half height, for a Gaussian. It takes one vibration along the line for all those in the cell, and so is narrower than they would give wherever soft and stiff ones both take part. A cross-section is for direct capture by many phonons alone, into one final structure, and is the coefficient over √(3kT/m), with the density-of-states mass. It leaves out capture through excited or hydrogen-like states, other vibrations, Auger capture and light, so a real one can be far larger. The carrier is taken to be in its band, though many oxides trap holes by themselves. A host's atom between the sites, with an empty site beside it, has sometimes just swung aside by about 1 Å, with its bonds whole. A small v is a vacancy.", "notes_with_values_in_HSE06_unless_they_name_another_method": ["In this host HSE06 traps a hole with no defect, about 0.11 eV from its band's edge. So a defect binds one only by as much as its level is deeper than that.", "Some of these results are doubtful; see the notes after them."], "band_gap_eV": {"HSE06": 5.72, "DD-r²SCAN": 6.58, "HISS": 6.58, "r²SCAN": 4.59}, "level_above_valence_band_eV": {"HSE06": 2.4, "DD-r²SCAN": 2.71, "HISS": 2.9, "r²SCAN": 1.58}, "distance_between_the_minima_u½Å": {"HSE06": 2.85, "DD-r²SCAN": 2.82, "HISS": 2.82, "r²SCAN": 2.76}, "longest_move_of_an_atom_Å": {"HSE06": 0.15, "DD-r²SCAN": 0.15, "HISS": 0.15, "r²SCAN": 0.15}, "part_of_each_relaxation_energy_from_ions_beyond_the_cell_eV": 0.28, "states": [{"charge": 2, "net_spin_μB": 0, "structure_in_HSE06": "One Si lies 0.69 Å from a 7-fold site of Hf, with 3 O at 1.63 to 1.64 Å and 1 C at 1.90 Å. One C lies between the sites, with 1 O at 1.29 Å, 1 Si at 1.90 Å and 2 Hf at 2.50 to 2.83 Å. A 4-fold site of O is empty, 2.65 Å from the Si and 1.23 Å from the C. Those two atoms are 1.90 Å apart.", "relaxation_energy_eV": {"HSE06": 1.26, "DD-r²SCAN": 1.31, "HISS": 1.36, "r²SCAN": 1.15}, "phonon_energy_meV": {"HSE06": 33, "DD-r²SCAN": 34, "HISS": 35, "r²SCAN": 33}, "Huang_Rhys_factor": {"HSE06": 33.0, "DD-r²SCAN": 33.0, "HISS": 34.0, "r²SCAN": 30.0}}, {"charge": 1, "net_spin_μB": 1, "structure_in_HSE06": "One Si lies 0.64 Å from a 7-fold site of Hf, with 3 O at 1.63 to 1.67 Å and 1 C at 1.85 Å. One C lies between the sites, with 1 O at 1.43 Å, 1 Si at 1.85 Å and 2 Hf at 2.37 to 2.75 Å. A 4-fold site of O is empty, 2.56 Å from the Si and 1.19 Å from the C. Those two atoms are 1.85 Å apart.", "relaxation_energy_eV": {"HSE06": 1.26, "DD-r²SCAN": 1.3, "HISS": 1.34, "r²SCAN": 1.18}, "phonon_energy_meV": {"HSE06": 31, "DD-r²SCAN": 32, "HISS": 33, "r²SCAN": 31}, "Huang_Rhys_factor": {"HSE06": 34.0, "DD-r²SCAN": 35.0, "HISS": 35.0, "r²SCAN": 32.0}}], "electron_capture": {"reaction": "C_O–Si_Hf(+2) + e⁻ → C_O–Si_Hf(+1)", "centre": "attractive", "energy_released_eV": {"HSE06": 3.32, "DD-r²SCAN": 3.87, "HISS": 3.68, "r²SCAN": 3.01}, "barrier_rests_on_an_extended_curve_in": "HSE06", "Marcus's_barrier_eV": {"HSE06": 0.84, "DD-r²SCAN": 1.26, "HISS": 1.0, "r²SCAN": 0.73}, "emitted_light_eV": {"HSE06": 2.07, "DD-r²SCAN": 2.57, "HISS": 2.34, "r²SCAN": 1.82}, "its_width_at_0_K_eV": {"HSE06": 0.55, "DD-r²SCAN": 0.56, "HISS": 0.57, "r²SCAN": 0.53}, "absorbed_light_that_frees_the_carrier_eV": {"HSE06": 4.58, "DD-r²SCAN": 5.18, "HISS": 5.04, "r²SCAN": 4.16}, "doubts_on_the_cross_section": "With the coupling at C_O–Si_Hf(+2) instead, HSE06 gives 2.8e-24 cm². An attractive centre often captures much faster through its hydrogen-like states.", "direct_multiphonon_cross_section_at_300_K_cm²": {"HSE06": 5.2e-23, "DD-r²SCAN": "under 1e-24", "HISS": 1.1e-24, "r²SCAN": 1.7e-21}, "in_HSE06": {"coupling_eV_per_u½Å": 0.0095, "coupling_taken_at": "C_O–Si_Hf(+1)", "Sommerfeld_factor_at_300_K": 21.0, "coefficient_at_300_K_cm³_per_s": 4.8e-16, "cross_section_cm²": {"150 K": 3.7e-24, "450 K": 9.4e-22}, "its_activation_energy_near_300_K_eV": 0.16}}, "hole_capture": {"reaction": "C_O–Si_Hf(+1) + h⁺ → C_O–Si_Hf(+2)", "centre": "repulsive", "energy_released_eV": {"HSE06": 2.4, "DD-r²SCAN": 2.71, "HISS": 2.9, "r²SCAN": 1.58}, "barrier_on_the_curves_eV": {"r²SCAN": 0.05}, "Marcus's_barrier_eV": {"HSE06": 0.26, "DD-r²SCAN": 0.38, "HISS": 0.44, "r²SCAN": 0.04}, "emitted_light_eV": {"HSE06": 1.14, "DD-r²SCAN": 1.4, "HISS": 1.54, "r²SCAN": 0.43}, "its_width_at_0_K_eV": {"HSE06": 0.54, "DD-r²SCAN": 0.55, "HISS": 0.57}, "absorbed_light_that_frees_the_carrier_eV": {"HSE06": 3.65, "DD-r²SCAN": 4.01, "HISS": 4.24, "r²SCAN": 2.76}, "direct_multiphonon_cross_section_at_300_K_cm²": {"HSE06": 4.6e-21, "DD-r²SCAN": 2.2e-22, "HISS": 6.7e-23, "r²SCAN": 1.4e-18}, "its_range_among_the_hybrids_in_decades": 1.8, "in_HSE06": {"coupling_eV_per_u½Å": 0.01, "coupling_taken_at": "C_O–Si_Hf(+2)", "Sommerfeld_factor_at_300_K": 0.0014, "coefficient_at_300_K_cm³_per_s": 3e-14, "cross_section_cm²": {"150 K": 1.3e-22, "450 K": 4.4e-20}, "its_activation_energy_near_300_K_eV": 0.14}}, "agreement_between_methods": {"the_level_lies": {"in the gap's lower half": "HSE06, DD-r²SCAN, HISS and r²SCAN"}, "the_lower_barrier_on_the_curves_is": {"the hole's": "HSE06, DD-r²SCAN, HISS and r²SCAN"}, "the_electron's_capture_is": {"inverted": "HSE06, DD-r²SCAN, HISS and r²SCAN"}, "the_hole's_capture_is": {"inverted": "HSE06, DD-r²SCAN, HISS and r²SCAN"}, "range_of_λ_among_the_hybrids_as_percent_of_its_mean": 7}, "atoms_in_HSE06": {"orbital_that_takes_the_carrier": "By Löwdin's projections at x = 0.5 and one k-point, which can make like atoms differ, it has 64% on C1 (mostly p) and 14% on O1 (mostly p), and 1% on the half of the atoms that is furthest from the defect.", "bonds_and_near_distances_that_change_most_Å_from_+2_to_+1": ["Hf4–O1 2.468 → 2.298", "Hf5–O1 2.516 → 2.371", "O1–C1 1.289 → 1.434", "Hf3–C1 2.495 → 2.366", "Hf1–C1 2.827 → 2.747", "Hf3–O10 2.016 → 2.079"], "columns": "atom | place at x = 0, in Å from the defect's middle | move to x = 1, in Å | moments at x = 0 and 1, in μB | Bader charges likewise", "nearest_atoms": ["Si1 | 0.88 0.72 0.95 | -0.01 -0.05 -0.09 | 0.00 0.07 | 3.19 3.19", "C1 | -0.49 0.22 -0.28 | 0.01 -0.03 -0.04 | 0.00 0.59 | -0.14 -0.80", "O1 | -0.94 1.27 -0.86 | 0.02 0.15 -0.03 | 0.00 0.13 | -1.31 -1.27", "Hf1 | -2.01 -2.08 0.36 | 0.02 0.07 0.00 | 0.00 0.03 | 2.75 2.74", "Hf2 | 0.78 -2.58 -1.93 | -0.01 0.03 0.00 | 0.00 0.01 | 2.72 2.72", "Hf3 | -1.66 0.03 -2.47 | 0.06 0.05 0.08 | 0.00 0.03 | 2.71 2.70", "O5 | -2.64 -1.46 -1.57 | 0.00 0.02 0.00 | 0.00 0.00 | -1.37 -1.37", "O6 | 0.00 -1.06 -3.20 | 0.01 0.01 -0.02 | 0.00 0.01 | -1.42 -1.42", "O7 | -0.89 -1.11 1.93 | -0.04 -0.03 0.06 | 0.00 0.03 | -1.36 -1.36", "O8 | -0.85 -3.50 -0.91 | 0.01 0.00 0.00 | 0.00 0.00 | -1.41 -1.42", "O9 | -1.37 1.75 1.78 | -0.09 0.02 0.06 | 0.00 0.01 | -1.38 -1.37", "Hf4 | 0.75 2.75 -1.89 | -0.04 -0.05 0.01 | 0.00 0.02 | 2.78 2.79", "Hf5 | -2.02 3.16 0.40 | 0.03 -0.05 -0.02 | 0.00 0.01 | 2.75 2.76", "O10 | -2.31 -0.58 -4.28 | 0.02 0.01 0.03 | 0.00 0.00 | -1.35 -1.36"]}, "curves_in_HSE06": {"columns": "x | Q in u½Å | the cell's energy in eV above its own minimum, of C_O–Si_Hf(+2) | of C_O–Si_Hf(+1). Brackets mark a point that the curve leaves out, as one charge's electrons are changing their state there or before it, and a dash one that wasn't obtained.", "points": ["-1.47 | -4.18 | 2.613 | (5.645)", "-1.10 | -3.12 | 1.413 | (4.369)", "-0.73 | -2.09 | 0.613 | 2.980", "-0.37 | -1.05 | 0.150 | 1.838", "0.00 | 0.00 | 0.000 | 0.971", "0.25 | 0.71 | 0.065 | 0.543", "0.50 | 1.43 | 0.255 | 0.240", "0.75 | 2.14 | 0.562 | 0.060", "1.00 | 2.85 | 0.978 | 0.000", "1.38 | 3.94 | 1.807 | 0.139", "1.79 | 5.11 | 2.934 | 0.601", "2.21 | 6.30 | 4.267 | 1.403", "2.64 | 7.54 | (5.755) | 2.604"]}, "host_crystal": {"primitive_cell_Å": ["5.1136 0.0000 -0.0068", "0.0000 5.1816 0.0000", "-0.8647 0.0000 5.2237"], "supercell_matrix": [[-1, 2, -1], [1, 2, 1], [2, -1, -1]], "nearest_image_Å": 12.4, "means_over_directions_in_r²SCAN": {"optical_permittivity": 4.55, "static_permittivity": 17.6, "mean_longitudinal_optical_phonon_meV": 83}, "masses_of_one_band_and_valley_in_HSE06": {"electron": {"density_of_states": 1.6, "harmonic_mean": 1.3}, "hole": {"density_of_states": 3.1, "harmonic_mean": 2.7}}}, "notes_on_the_results": {"notes_with_values_in_HSE06_unless_they_name_another_method": ["This C_O–Si_Hf(+2) lies 1.05 eV above the lowest that was found at that charge, which lies on site 2 of O's 2 kinds (3 Hf at a mean 2.08 Å in the crystal). The level between the two charges' lowest states, which needs a change of site, is at 3.45 eV from the valence band's edge.", "In C_O–Si_Hf(+2), C has left its site.", "In C_O–Si_Hf(+1), C has left its site.", "C_O–Si_Hf(+1) is never the lowest charge (a negative U), by at least 0.02 eV: +2 and -2 are equal at 3.44 eV from the valence band's edge, though their lowest states and its own aren't all on one kind of site."]}, "run_times": ["HSE06 relaxation and search for lower electronic states in our DFT code, 4 runs (144 atoms): 30 to 45 s each on one H100.", "HSE06 in our DFT code: both charges' relaxations, the points of both curves, and the searches for lower electronic states (144 atoms): 240 s on one H100.", "HSE06 relaxation of the perfect supercell, and band edges in the primitive cell, in our DFT code (144 atoms): 19 s on one H200.", "HSE06 electron–phonon couplings with the band edges in our DFT code (144 atoms): 175 s on one H100.", "DD-r²SCAN in our DFT code: both charges' relaxations, the points of both curves, and the searches for lower electronic states (144 atoms): 317 s on one H100.", "DD-r²SCAN relaxation of the perfect supercell, and band edges in the primitive cell, in our DFT code (144 atoms): 17 s on one H200.", "HISS in our DFT code: both charges' relaxations, the points of both curves, and the searches for lower electronic states (144 atoms): 316 s on one H100.", "HISS relaxation of the perfect supercell, and band edges in the primitive cell, in our DFT code (144 atoms): 49 s on one H200.", "r²SCAN in our DFT code: both charges' relaxations, the points of both curves, and the searches for lower electronic states (144 atoms): 1,288 s on 32 vCPUs (Intel Xeon 6975P-C).", "r²SCAN relaxation of the perfect supercell, and band edges in the primitive cell, in our DFT code (144 atoms): 20 s on 32 vCPUs (AMD EPYC)."]}